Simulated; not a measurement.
{"formula": "BaAgO2", "space_group": "Cmcm", "property": "electric field gradients and quadrupole couplings", "method": {"name": "r²SCAN", "program": "dft", "known_error": "In our tests on 74 crystals, 83 quadrupole couplings of various elements lay typically 10% from the measured ones, and within 25% four times in five, though small ones can be far off."}, "notes": ["The gradients are for atoms at rest. Vzz is the tensor's principal value of largest size. A coupling is the size of eQVzz/h, for the isotope's tabulated quadrupole moment Q (Stone, IAEA, INDC(NDS)-0833, 2021). A site's number counts its element's sites in the structure's order."], "caution": "Some of these results are doubtful; see the notes after them.", "values": {"sites": {"Ag": {"Vzz_1e21_V_per_m2": 12.5, "asymmetry": 0.63}, "Ba": {"Vzz_1e21_V_per_m2": 4.97, "asymmetry": 0.94, "isotope": "137Ba", "quadrupole_coupling_size_MHz": 28.4, "highest_NQR_line_MHz": 16.1}, "O1": {"Vzz_1e21_V_per_m2": 8.83, "asymmetry": 0.09, "Vzz_axis": "along b (towards a neighbouring Ag)", "isotope": "17O", "quadrupole_coupling_size_MHz": 5.46, "highest_NQR_line_MHz": 1.64}, "O2": {"Vzz_1e21_V_per_m2": -11.0, "asymmetry": 0.98, "isotope": "17O", "quadrupole_coupling_size_MHz": 6.82, "highest_NQR_line_MHz": 1.81}}}, "structure": {"cell": {"a": 3.839, "b": 17.424, "c": 4.328}, "sites": [["Ag", "4c", 0, 0.0628, 0.25], ["Ba", "4c", 0, 0.3317, 0.25], ["O", "4c", 0, 0.1824, 0.25], ["O", "4c", 0, 0.9417, 0.25]], "relaxed_in": "r²SCAN", "starting_structure": "a calculated one from the Materials Project"}, "ground_state": {"method": "r²SCAN", "program": "dft", "energy_above_hull_meV_per_atom": 52, "magnetic_order": "none"}, "notes_on_the_results": {"notes": ["By Löwdin's projections, O1's p orbital along the axis of Vzz holds 1.52 electrons, and the two across it 1.73 each on average; O2's p orbital along the axis of Vzz holds 1.83 electrons, and the two across it 1.58 each on average. These counts move charge from anions to cations, so they compare only between sites with like neighbours, and to about 0.03 electron. In our tests such counts followed large changes of a gradient, but not always those of about 10%.", "At Ag and Ba, a coarser mesh of k-points may change the gradient by up to a quarter, or by 0.04 × 10²¹ V/m² where it is small.", "Where the asymmetry is near 1, Vzz's sign and axis say little.", "The remaining notes are on the crystal's structure and ground state.", "The crystal lies 52 meV per atom above another structure of this formula, one built by analogy with a form of CaAgO₂, in space group P4/mmm.", "By the formula's charges, there are holes on its Ag or its anions, which r²SCAN may spread too far. So the real crystal may have moments or a gap, as most other salts with such holes do in our calculations."]}, "run_times": {"this_property": ["r²SCAN single point with electric field gradients, 2 runs (8 atoms): 9 s (1,296 k-points) and 15 s (2,750 k-points) on 16 vCPUs (Intel Xeon).", "r²SCAN single point (8 atoms, 640 k-points): 31 s on 4 vCPUs (Intel Xeon).", "Together these used 8.5 vCPU-minutes."]}}